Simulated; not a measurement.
{"formula": "CdSnSbP", "space_group": "Cc", "property": "point defect", "of": {"defect": "Ni on Sn's site"}, "method": {"name": "r²SCAN+rVV10 supercell at one k-point, searched from several starting structures in PBEsol, corrected for its size, and set against HSE06's band edges", "program": "VASP 6.6.1, with our DFT code for the band edges and the permittivity, and pydefect 0.10.1 for the correction", "known_error": "Twenty-nine levels of Ti to Cu, nearly all in tetrahedral semiconductors, were 0.2 eV from measured ones on average, but both in gaps of over 3.5 eV were 0.8 too high; formation energies were 0.5 eV off for Schottky and Frenkel pairs, nearly all in halides, and a like calculation of neutral oxygen vacancies was 0.8 eV off."}, "notes": ["Only the nearest neighbours are listed, so longer bonds may be left out."], "caution": "Some of these results are doubtful; see the notes after them.", "values": {"host_band_gap_eV": 0.59, "stable_charges": [0, -1], "transition_levels": [{"charges": "0/-1", "above_valence_band_eV": 0.28, "below_conduction_band_eV": 0.31}], "formation_energy_with_fermi_level_at_valence_band_top_eV": {"0": 1.99, "-1": 2.27, "-2": 2.87, "-3": 4.09}, "formation_energy_with_fermi_level_in_mid_gap_eV": 1.98, "growth_for_these_energies": {"favours_the_defect": "most", "chemical_potentials_from_elements_at_0_K_eV": {"Ni": -0.8, "Sn": 0.0}, "in_equilibrium_with": ["the phases into which the crystal would decompose, in its place", "elemental Sn", "solid CdSnP₂ from the Materials Project", "solid CdSnSb₂ from the Materials Project", "solid CdSb from the Materials Project", "solid NiP₂ from the Materials Project"]}, "capture_of_a_carrier": {"charge_before": 0, "captures": "electron", "zero_phonon_line_eV": 0.31, "relaxation_energy_eV": 0.09, "mean_phonon_energy_meV": null, "huang_rhys_factor": null, "classical_barrier_to_nonradiative_capture_eV": null, "emission_peak_if_radiative_eV": 0.22, "emission_width_at_300_K_eV": 0.16}}, "structure": {"cell": {"a": 8.801, "b": 8.81, "c": 7.432, "beta": 125.24}, "sites": [["Cd", "4a", 0, 0.1485, 0], ["Sn", "4a", 0.0355, 0.3877, 0.5012], ["Sb", "4a", 0.1457, 0.121, 0.7504], ["P", "4a", 0.1446, 0.3806, 0.251]], "relaxed_in": "r²SCAN+rVV10", "starting_structure": "a calculated one from the Open Quantum Materials Database"}, "ground_state": {"method": "r²SCAN+rVV10", "program": "our DFT code", "energy_above_hull_meV_per_atom": 20, "magnetic_order": "none"}, "notes_on_the_results": {"notes": ["Charges from +2 to −4 were calculated, in a supercell of 48 atoms whose images lie 11.5 Å apart. There, at one mean-value k-point, away from Γ, VASP relaxed 34 defect structures with PBEsol, and then, with r²SCAN+rVV10, the best at each charge that the defect held. A relaxation stops, often at its first step in the second functional, once it is predicted to gain under 4 meV more in the first or 8 meV in the second, and that gain is counted. One that runs out of steps may have up to 50 meV left. The size correction (after Kumagai and Oba) uses a static permittivity of 13.7 to 14.7 by axis, from our DFT code's perturbation theory with r²SCAN. That functional gives this crystal a direct gap of only 0.31 eV, so the permittivity is a rough one, from a coarse k-mesh that avoids the points of high symmetry.", "Aligned by the mean electrostatic potential, HSE06's valence-band top lies 0.17 eV below r²SCAN+rVV10's, and its conduction-band bottom 0.14 eV above r²SCAN+rVV10's, whose gap is 0.29 eV with the supercell's settings. These values leave out spin–orbit coupling, which narrows the ground state's gap by 0.07 eV. Unless it is said below, a deep level stays put while those edges move, so its depth changes by that edge's shift.", "No positive state was found to be stable in the gap (though the crossing (+1/0) lies only 0.02 eV inside the valence band).", "At a charge of −1, with one unpaired electron and 69% of the atoms' spin on one Ni, it has 2 P at 2.17 Å and 2 Sb at 2.52 Å, where Sn had 2 P at 2.54 Å and 2 Sb at 2.80 Å. At a charge of 0, it has 2 P at 2.16 Å and 2 Sb at 2.51 Å, where Sn had 2 P at 2.54 Å and 2 Sb at 2.80 Å.", "These energies put the crystal 20 meV per atom above its competing phases of other formulas, which is within the functional's error, so it is taken as level with them, which narrows the chemical potentials' range or fixes them.", "At a charge of 0 the defect can capture an electron from the conduction-band bottom, which frees 0.31 eV. The atoms then move, by 2.4 amu^½ Å in mass-weighted distance, and give 0.09 eV to phonons, so the emission peaks at 0.22 eV. Of that relaxation, 0.03 eV is the correction for the cell's size, mostly for the ions' polarisation beyond it. The motion and its forces are only those within the cell. They relax too little within the cell for the phonons' energy to be told from noise, but by a classical estimate the band is 0.16 eV wide at half its height at 300 K. As it came, that energy is 26 meV, for a Huang–Rhys factor of 3.5, which is only for information. The two states' parabolas cross 0.13 eV up, which is the classical barrier to capture without light. Any error in HSE06's gap passes into these energies. This isn't the light of a transition within Ni's own d or f shells, which wasn't calculated. With so little relaxation the barrier can't be told from noise either. In our tests in GaN, this method's emission peaks were 0.15 to 0.9 eV too low.", "Where Ni has a partly filled d or f shell, its levels are less sure, since r²SCAN misplaces such a shell. The spin isn't settled, since with two unpaired electrons the charge of 0 lies only about 0.04 eV higher than with none; and with three unpaired electrons the charge of −1 lies only about 0.07 eV higher than with one.", "These numbers aren't settled, and are only for information. With the Fermi level at the valence-band top, the formation energy came out at 2.62 eV at a charge of +2 and 2.01 eV at +1.", "With the Fermi level at the valence-band top, the formation energy is 5.70 eV at a charge of −4. By these runs that charge is never stable, and in a larger cell the defect may not keep it.", "The remaining notes are on the crystal's structure and ground state.", "In r²SCAN+rVV10, a gap as narrow as this crystal's is often half the real one, or less."]}, "run_times": {"this_property": ["Our DFT code, r²SCAN single point, 2 runs (8 atoms): 9 s (36 k-points) and 16 s (180 k-points) on 4 vCPUs (Intel Xeon 6975P-C).", "Our DFT code, r²SCAN single point with band energies, 5 runs (8 atoms): from 8 s (100 k-points, bands at 1 k-point) to 52 s (100 k-points, bands at 177 k-points) on 4 vCPUs, summing to 1.8 min.", "Our DFT code, HSE06 single point with band energies (8 atoms, 75 k-points, bands at 4 k-points): 2.3 min on 16 vCPUs (AMD EPYC).", "Our DFT code, r²SCAN DFPT permittivity and Born charges with their ground state (8 atoms, 32 k-points): 2.9 min on 4 vCPUs (AMD EPYC 9R45).", "Our DFT code, r²SCAN DFPT Γ-point phonons with their ground state (8 atoms, 32 k-points): 21 min on 4 vCPUs (AMD EPYC 9R45).", "pydefect, finite-size charge corrections, 39 runs: 2 to 3 s each on 4 vCPUs (AMD EPYC), summing to 94 s.", "Its runs, timed or not, include those on the perfect crystal, and any on an element, but not those behind its hull of competing phases."]}}